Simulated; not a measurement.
{"material": "Ge/Zn₀.₆₈₇₅Mg₀.₃₁₂₅S₀.₆₂₅Te₀.₃₇₅ on Ge(110)", "family": "junctions between semiconductors of different families", "design": {"substrate": "Ge", "face": "110", "first": "Ge", "second": "Zn0.6875Mg0.3125S0.625Te0.375"}, "junction": "Ge/Zn₀.₆₈₇₅Mg₀.₃₁₂₅S₀.₆₂₅Te₀.₃₇₅ on Ge(110)", "substrate": "Ge", "face": "110", "method": "VASP. Each layer is strained to the substrate's lattice and relaxed in r²SCAN+rVV10. Its band edges are HSE06's, plus the shift that spin–orbit coupling gives the valence edge in r²SCAN. A superlattice of the two, relaxed in r²SCAN, lines them up. An alloy's conduction edge is the centre of its lowest unfolded valley. Its valence edge comes from the centre of its cell's three top levels, split again by the standard three-band formula, with its parents' calculated splitting under this strain and the cell's own strength of spin–orbit coupling.", "check_against_measurements": {"summary": "Against 14 measured junctions between families, the barrier for holes missed by 0.38 eV on average and by up to 0.75. Ten have germanium or its tin alloy as one side, six of them from one laboratory, and all ten steps came out too large in size. Only two join a III–V to a II–VI, and both came out about 0.2 eV too small. The other two, with silicon and copper chloride, came out 0.6 eV too small, and silicon-rich layers were left out of these rules after that was seen. Ten were measured on (001), where the offset depends on the interface's make-up, and all were calculated on (110). Barriers for electrons missed by 0.34 on average, their changes were no better than predicting none, and the gaps weren't scored.", "properties": {"barrier for holes": {"bar": "missed, with values 0.38 eV off on average against a bar of 0.34, though its error in a change is 0.17 where predicting no change has 0.49", "least_change_taken_as_resolved": "0.65 eV"}}, "failed": {"barrier for electrons": "an error in a change of 0.34 eV, against a bar of 0.17 and 0.33 for predicting no change"}}, "limits": "The atoms are at rest and the interfaces abrupt. Each layer is taken as coherent and uniform, whether or not it could be grown so. This method's gaps are mostly too small, by up to about 0.3 eV in cubic III–V compounds, 0.5 in cubic II–VI ones and 0.9 in ZnO, so it can close a narrow gap that is really open. Real interfaces between families mix and dope each other, which is left out. Against the centre of the top levels in cells of 256 atoms, in r²SCAN without spin–orbit coupling, an alloy's valence edge was mostly within 0.04 eV, but up to 0.12 too low in alloys of very unlike anions, whose highest, partly localised level lay up to 0.18 above it. The small cell also mixes the valleys, so the conduction edge can lie 0.3 eV above the cell's lowest level, and is then uncertain by about 0.1.", "definition": "A barrier is the step in energy that a carrier meets in passing from the first layer into the second, as the mean of the superlattice's two interfaces. For electrons it is the second layer's conduction edge less the first's, and for holes the first layer's valence edge less the second's.", "barriers_eV": {"HSE06": {"electrons": 0.195, "holes": 1.29}, "HSE06 with spin–orbit coupling": {"electrons": 0.195, "holes": 1.25}}, "alignment_as_calculated": "of type I, with both carriers in the first layer, though its smaller barrier is near enough to zero for the method's error to change the type", "first_layer": {"material": "Ge", "cell": "four atoms", "unstrained_a_by_Vegards_law_A": 5.65, "mean_strain_in_plane_percent": 0.0, "strain_along_growth_axis_percent": -0.0, "mean_tensile_stress_in_plane_GPa": -0.1, "mean_bond_lengths_A": {"Ge–Ge": 2.447}, "band_gap_eV": {"HSE06": 0.812, "HSE06 with spin–orbit coupling": 0.716}, "HSE06_valleys_above_conduction_edge_eV": {"L": [-0.0, -0.0, 0.0, 0.0], "Γ": [0.09], "Δ": [0.24, 0.24, 0.24], "X": [0.44, 0.44, 0.44]}, "r2SCAN_splitting_of_top_two_valence_bands_eV": 0.0, "structure_before_relaxing": {"cell_A": [[3.995, 0.0, 0.0], [0.0, 5.65, 0.0], [0.0, 0.0, 3.995]], "symbols": ["Ge", "Ge", "Ge", "Ge"], "positions_A": [[0.0, 0.0, 0.999], [0.0, 1.412, 2.996], [1.998, 2.825, 2.996], [1.998, 4.238, 0.999]]}, "structure_after_relaxing": {"cell_A": [[3.995, 0.0, 0.0], [0.0, 5.65, 0.0], [0.0, 0.0, 3.995]], "symbols": ["Ge", "Ge", "Ge", "Ge"], "positions_A": [[0.0, 0.0, 0.999], [0.0, 1.412, 2.996], [1.998, 2.825, 2.996], [1.998, 4.238, 0.999]]}}, "second_layer": {"material": "Zn0.6875Mg0.3125S0.625Te0.375", "cell": "one special quasirandom structure of 32 atoms", "unstrained_a_by_Vegards_law_A": 5.736, "mean_strain_in_plane_percent": -1.5, "strain_along_growth_axis_percent": 1.36, "mean_tensile_stress_in_plane_GPa": -1.3, "mean_bond_lengths_A": {"Mg–S": 2.443, "Mg–Te": 2.722, "Zn–S": 2.36, "Zn–Te": 2.595}, "band_gap_eV": {"HSE06": 2.298, "HSE06 with spin–orbit coupling": 2.161}, "HSE06_valleys_above_conduction_edge_eV": {"Γ": [0.0], "X": [0.84, 0.85, 0.68], "Δ": [0.97, 0.99, 0.84], "L": [1.14, 1.15, 1.05, 1.06]}, "splitting_of_top_two_valence_bands_from_its_parents_under_this_strain_eV": 0.098, "small_cells_own_highest_level_above_the_valence_edge_eV": 0.233, "structure_before_relaxing": {"cell_A": [[7.99, 0.0, 0.0], [0.0, 11.3, 0.0], [0.0, 0.0, 8.186]], "symbols": ["Zn", "Te", "Zn", "Te", "Zn", "S", "Mg", "S", "Mg", "S", "Zn", "S", "Mg", "S", "Zn", "S", "Zn", "Te", "Zn", "Te", "Zn", "S", "Zn", "Te", "Mg", "S", "Zn", "Te", "Zn", "S", "Mg", "S"], "positions_A": [[0.0, 0.0, 1.023], [0.0, 1.412, 3.07], [1.998, 2.825, 3.07], [1.998, 4.238, 1.023], [0.0, 0.0, 5.116], [0.0, 1.412, 7.163], [1.998, 2.825, 7.163], [1.998, 4.238, 5.116], [0.0, 5.65, 1.023], [0.0, 7.062, 3.07], [1.998, 8.475, 3.07], [1.998, 9.888, 1.023], [0.0, 5.65, 5.116], [0.0, 7.062, 7.163], [1.998, 8.475, 7.163], [1.998, 9.888, 5.116], [3.995, 0.0, 1.023], [3.995, 1.412, 3.07], [5.993, 2.825, 3.07], [5.993, 4.238, 1.023], [3.995, 0.0, 5.116], [3.995, 1.412, 7.163], [5.993, 2.825, 7.163], [5.993, 4.238, 5.116], [3.995, 5.65, 1.023], [3.995, 7.062, 3.07], [5.993, 8.475, 3.07], [5.993, 9.888, 1.023], [3.995, 5.65, 5.116], [3.995, 7.062, 7.163], [5.993, 8.475, 7.163], [5.993, 9.888, 5.116]]}, "structure_after_relaxing": {"cell_A": [[7.99, 0.0, 0.0], [0.0, 11.3, 0.0], [0.0, 0.0, 8.222]], "symbols": ["Zn", "Te", "Zn", "Te", "Zn", "S", "Mg", "S", "Mg", "S", "Zn", "S", "Mg", "S", "Zn", "S", "Zn", "Te", "Zn", "Te", "Zn", "S", "Zn", "Te", "Mg", "S", "Zn", "Te", "Zn", "S", "Mg", "S"], "positions_A": [[0.149, -0.086, 0.896], [0.059, 1.301, 3.12], [2.015, 2.992, 3.273], [1.983, 4.246, 1.029], [-0.003, -0.184, 5.256], [-0.022, 1.204, 7.153], [1.998, 2.633, 7.021], [2.068, 4.277, 5.18], [0.001, 6.072, 1.032], [0.043, 7.286, 3.17], [2.013, 8.61, 3.154], [2.0, 9.77, 0.993], [0.221, 5.82, 5.129], [0.129, 7.206, 7.115], [2.022, 8.565, 7.164], [1.997, 9.847, 5.196], [3.823, -0.074, 0.887], [3.936, 1.282, 3.111], [5.98, 2.825, 3.054], [5.982, 4.231, 0.917], [3.991, -0.19, 5.254], [3.998, 1.196, 7.148], [5.973, 2.491, 7.171], [5.969, 4.243, 5.199], [3.968, 6.064, 1.043], [3.942, 7.214, 3.247], [5.969, 8.466, 3.289], [5.971, 9.771, 1.045], [3.856, 5.774, 5.15], [3.875, 7.146, 7.064], [5.989, 8.331, 6.965], [5.989, 9.87, 5.134]]}}, "superlattice_before_relaxing": {"cell_A": [[7.99, 0.0, 0.0], [0.0, 11.3, 0.0], [0.0, 0.0, 32.426]], "symbols": ["Ge", "Ge", "Ge", "Ge", "Ge", "Ge", "Ge", "Ge", "Ge", "Ge", "Ge", "Ge", "Ge", "Ge", "Ge", "Ge", "Ge", "Ge", "Ge", "Ge", "Ge", "Ge", "Ge", "Ge", "Ge", "Ge", "Ge", "Ge", "Ge", "Ge", "Ge", "Ge", "Ge", "Ge", "Ge", "Ge", "Ge", "Ge", "Ge", "Ge", "Ge", "Ge", "Ge", "Ge", "Ge", "Ge", "Ge", "Ge", "Ge", "Ge", "Ge", "Ge", "Ge", "Ge", "Ge", "Ge", "Ge", "Ge", "Ge", "Ge", "Ge", "Ge", "Ge", "Ge", "Zn", "Te", "Zn", "Te", "Zn", "S", "Mg", "S", "Mg", "S", "Zn", "S", "Mg", "S", "Zn", "S", "Zn", "Te", "Zn", "Te", "Zn", "S", "Zn", "Te", "Mg", "S", "Zn", "Te", "Zn", "S", "Mg", "S", "Zn", "Te", "Zn", "Te", "Zn", "S", "Mg", "S", "Mg", "S", "Zn", "S", "Mg", "S", "Zn", "S", "Zn", "Te", "Zn", "Te", "Zn", "S", "Zn", "Te", "Mg", "S", "Zn", "Te", "Zn", "S", "Mg", "S"], "positions_A": [[7.99, 0.0, 0.999], [7.99, 1.412, 2.996], [1.998, 2.825, 2.996], [1.998, 4.238, 0.999], [7.99, 0.0, 4.994], [7.99, 1.412, 6.992], [1.998, 2.825, 6.992], [1.998, 4.238, 4.994], [7.99, 0.0, 8.989], [7.99, 1.412, 10.987], [1.998, 2.825, 10.987], [1.998, 4.238, 8.989], [7.99, 0.0, 12.984], [7.99, 1.412, 14.982], [1.998, 2.825, 14.982], [1.998, 4.238, 12.984], [7.99, 5.65, 0.999], [7.99, 7.062, 2.996], [1.998, 8.475, 2.996], [1.998, 9.888, 0.999], [7.99, 5.65, 4.994], [7.99, 7.062, 6.992], [1.998, 8.475, 6.992], [1.998, 9.888, 4.994], [7.99, 5.65, 8.989], [7.99, 7.062, 10.987], [1.998, 8.475, 10.987], [1.998, 9.888, 8.989], [7.99, 5.65, 12.984], [7.99, 7.062, 14.982], [1.998, 8.475, 14.982], [1.998, 9.888, 12.984], [3.995, 0.0, 0.999], [3.995, 1.412, 2.996], [5.993, 2.825, 2.996], [5.993, 4.238, 0.999], [3.995, 0.0, 4.994], [3.995, 1.412, 6.992], [5.993, 2.825, 6.992], [5.993, 4.238, 4.994], [3.995, 0.0, 8.989], [3.995, 1.412, 10.987], [5.993, 2.825, 10.987], [5.993, 4.238, 8.989], [3.995, 0.0, 12.984], [3.995, 1.412, 14.982], [5.993, 2.825, 14.982], [5.993, 4.238, 12.984], [3.995, 5.65, 0.999], [3.995, 7.062, 2.996], [5.993, 8.475, 2.996], [5.993, 9.888, 0.999], [3.995, 5.65, 4.994], [3.995, 7.062, 6.992], [5.993, 8.475, 6.992], [5.993, 9.888, 4.994], [3.995, 5.65, 8.989], [3.995, 7.062, 10.987], [5.993, 8.475, 10.987], [5.993, 9.888, 8.989], [3.995, 5.65, 12.984], [3.995, 7.062, 14.982], [5.993, 8.475, 14.982], [5.993, 9.888, 12.984], [0.149, 11.214, 16.876], [0.059, 1.301, 19.101], [2.015, 2.992, 19.253], [1.983, 4.246, 17.01], [7.987, 11.116, 21.237], [7.968, 1.204, 23.134], [1.998, 2.633, 23.002], [2.068, 4.277, 21.161], [0.001, 6.072, 17.013], [0.043, 7.286, 19.15], [2.013, 8.61, 19.135], [2.0, 9.77, 16.973], [0.221, 5.82, 21.109], [0.129, 7.206, 23.095], [2.022, 8.565, 23.145], [1.997, 9.847, 21.176], [3.823, 11.226, 16.868], [3.936, 1.282, 19.092], [5.98, 2.825, 19.034], [5.982, 4.231, 16.898], [3.991, 11.11, 21.235], [3.998, 1.196, 23.129], [5.973, 2.491, 23.151], [5.969, 4.243, 21.179], [3.968, 6.064, 17.024], [3.942, 7.214, 19.228], [5.969, 8.466, 19.269], [5.971, 9.771, 17.025], [3.856, 5.774, 21.13], [3.875, 7.146, 23.044], [5.989, 8.331, 22.946], [5.989, 9.87, 21.115], [0.149, 11.214, 25.099], [0.059, 1.301, 27.323], [2.015, 2.992, 27.476], [1.983, 4.246, 25.233], [7.987, 11.116, 29.46], [7.968, 1.204, 31.356], [1.998, 2.633, 31.224], [2.068, 4.277, 29.383], [0.001, 6.072, 25.235], [0.043, 7.286, 27.373], [2.013, 8.61, 27.358], [2.0, 9.77, 25.196], [0.221, 5.82, 29.332], [0.129, 7.206, 31.318], [2.022, 8.565, 31.367], [1.997, 9.847, 29.399], [3.823, 11.226, 25.09], [3.936, 1.282, 27.314], [5.98, 2.825, 27.257], [5.982, 4.231, 25.121], [3.991, 11.11, 29.458], [3.998, 1.196, 31.351], [5.973, 2.491, 31.374], [5.969, 4.243, 29.402], [3.968, 6.064, 25.246], [3.942, 7.214, 27.45], [5.969, 8.466, 27.492], [5.971, 9.771, 25.248], [3.856, 5.774, 29.353], [3.875, 7.146, 31.267], [5.989, 8.331, 31.168], [5.989, 9.87, 29.337]]}, "superlattice_after_relaxing": {"cell_A": [[7.99, 0.0, 0.0], [0.0, 11.3, 0.0], [0.0, 0.0, 32.426]], "symbols": ["Ge", "Ge", "Ge", "Ge", "Ge", "Ge", "Ge", "Ge", "Ge", "Ge", "Ge", "Ge", "Ge", "Ge", "Ge", "Ge", "Ge", "Ge", "Ge", "Ge", "Ge", "Ge", "Ge", "Ge", "Ge", "Ge", "Ge", "Ge", "Ge", "Ge", "Ge", "Ge", "Ge", "Ge", "Ge", "Ge", "Ge", "Ge", "Ge", "Ge", "Ge", "Ge", "Ge", "Ge", "Ge", "Ge", "Ge", "Ge", "Ge", "Ge", "Ge", "Ge", "Ge", "Ge", "Ge", "Ge", "Ge", "Ge", "Ge", "Ge", "Ge", "Ge", "Ge", "Ge", "Zn", "Te", "Zn", "Te", "Zn", "S", "Mg", "S", "Mg", "S", "Zn", "S", "Mg", "S", "Zn", "S", "Zn", "Te", "Zn", "Te", "Zn", "S", "Zn", "Te", "Mg", "S", "Zn", "Te", "Zn", "S", "Mg", "S", "Zn", "Te", "Zn", "Te", "Zn", "S", "Mg", "S", "Mg", "S", "Zn", "S", "Mg", "S", "Zn", "S", "Zn", "Te", "Zn", "Te", "Zn", "S", "Zn", "Te", "Mg", "S", "Zn", "Te", "Zn", "S", "Mg", "S"], "positions_A": [[7.976, 0.028, 1.029], [7.99, 1.609, 2.91], [1.993, 3.026, 2.936], [1.988, 4.235, 0.821], [7.99, 0.157, 4.894], [7.995, 1.564, 6.904], [1.998, 2.984, 6.932], [1.995, 4.401, 4.945], [7.992, 0.156, 8.91], [7.989, 1.597, 10.886], [2.0, 2.995, 10.904], [1.999, 4.413, 8.916], [7.996, 0.198, 12.877], [8.026, 1.406, 14.996], [1.997, 2.833, 14.769], [1.999, 4.409, 12.903], [8.005, 5.66, 1.009], [7.974, 7.225, 2.911], [1.994, 8.629, 2.925], [2.002, 9.95, 0.871], [7.99, 5.813, 4.919], [7.993, 7.238, 6.91], [1.999, 8.648, 6.94], [1.996, 10.039, 4.927], [7.992, 5.822, 8.904], [7.986, 7.203, 10.923], [2.0, 8.609, 10.961], [2.0, 10.04, 8.957], [7.999, 5.813, 12.94], [8.001, 7.168, 14.966], [2.002, 8.563, 14.821], [2.001, 10.104, 12.917], [4.005, 0.036, 1.046], [3.989, 1.618, 2.919], [5.991, 3.027, 2.957], [5.988, 4.25, 0.846], [3.992, 0.158, 4.896], [3.991, 1.564, 6.905], [5.993, 2.975, 6.942], [5.993, 4.402, 4.963], [3.996, 0.157, 8.909], [4.002, 1.599, 10.883], [5.996, 3.011, 10.92], [5.995, 4.412, 8.921], [3.994, 0.2, 12.872], [3.964, 1.413, 14.985], [5.997, 2.77, 14.804], [5.996, 4.39, 12.949], [3.967, 5.657, 0.981], [4.004, 7.226, 2.892], [5.99, 8.658, 2.944], [5.984, 9.928, 0.871], [3.993, 5.811, 4.906], [3.994, 7.235, 6.904], [5.992, 8.643, 6.934], [5.991, 10.047, 4.943], [3.997, 5.822, 8.903], [4.005, 7.201, 10.928], [5.995, 8.628, 10.922], [5.993, 10.044, 8.929], [3.992, 5.811, 12.951], [3.992, 7.166, 14.984], [5.995, 8.5, 14.688], [5.994, 10.106, 12.871], [0.202, 11.198, 16.87], [0.07, 1.104, 19.21], [2.021, 2.777, 19.314], [1.997, 4.146, 17.105], [7.983, 10.957, 21.358], [7.973, 1.077, 23.217], [1.997, 2.505, 23.031], [2.062, 4.137, 21.18], [-0.003, 5.972, 17.222], [0.046, 7.188, 19.31], [2.014, 8.499, 19.203], [2.002, 9.665, 17.014], [0.21, 5.674, 21.219], [0.111, 7.042, 23.203], [2.011, 8.395, 23.219], [1.992, 9.696, 21.272], [3.794, 11.194, 16.841], [3.927, 1.071, 19.187], [5.978, 2.57, 19.12], [5.991, 4.131, 17.077], [3.983, 10.954, 21.354], [3.995, 1.072, 23.212], [5.976, 2.357, 23.202], [5.967, 4.09, 21.209], [3.996, 5.97, 17.252], [3.943, 7.121, 19.389], [5.97, 8.356, 19.296], [5.989, 9.745, 17.035], [3.858, 5.625, 21.236], [3.868, 6.979, 23.151], [5.972, 8.165, 23.009], [5.984, 9.719, 21.183], [0.147, 11.075, 25.173], [0.054, 1.136, 27.41], [2.013, 2.826, 27.493], [1.988, 4.09, 25.264], [7.974, 10.929, 29.541], [7.93, 1.172, 31.361], [2.003, 2.587, 31.247], [2.058, 4.164, 29.36], [0.005, 5.904, 25.339], [0.049, 7.158, 27.431], [2.014, 8.489, 27.37], [2.003, 9.641, 25.235], [0.211, 5.697, 29.373], [0.1, 6.98, 31.456], [2.013, 8.418, 31.45], [1.993, 9.659, 29.421], [3.834, 11.089, 25.168], [3.94, 1.118, 27.408], [5.981, 2.659, 27.304], [5.985, 4.077, 25.177], [3.999, 10.924, 29.55], [4.049, 1.162, 31.372], [5.979, 2.581, 31.524], [5.974, 4.141, 29.397], [3.974, 5.899, 25.345], [3.938, 7.089, 27.502], [5.969, 8.324, 27.543], [5.974, 9.627, 25.296], [3.86, 5.633, 29.38], [3.876, 6.922, 31.371], [5.97, 8.22, 31.38], [5.988, 9.66, 29.431]]}, "run_times": ["r²SCAN+rVV10 relaxation of a strained layer in VASP, 2 runs (4 to 32 atoms): 65 to 4,082 s each on 16 vCPUs (AMD EPYC, Intel Xeon).", "r²SCAN and HSE06 levels of a strained layer in VASP, 2 runs (4 to 32 atoms): 246 to 2,450 s each on 16 vCPUs (AMD EPYC, Intel Xeon).", "r²SCAN levels of a strained layer, without and with spin–orbit coupling, in VASP, 2 runs (4 to 32 atoms): 62 to 1,218 s each on 16 vCPUs (AMD EPYC, Intel Xeon).", "r²SCAN relaxation of the superlattice in VASP (128 atoms): 4,370 s on 60 vCPUs (AMD EPYC)."]}